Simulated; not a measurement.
{"formula": "K4Bi2O5", "space_group": "P-1", "property": "effective masses", "method": {"name": "r²SCAN without spin–orbit coupling or phonons, as the bare bands' conductivity masses, averaged over each edge's carriers at 300 K", "program": "The DFT code and BoltzTraP2 26.3.1", "known_error": "We have no test on bands as narrow as its holes', whose masses depend strongly on the functional, and whose real carriers often hop as small polarons, while in our tests the electrons' masses of 12 semiconductors were 8% off HSE06's."}, "notes": ["A carrier's mass is the harmonic mean over directions.", "The distance to the next band is the least at one k-point, among the states within 0.1 eV of the edge.", "Coordinates of k are in the reciprocal axes of the conventional cell."], "values": {"electron_mass_mₑ": 1.8, "electron_masses_by_direction_mₑ": {"at 18° from [111]": 1.1, "at 17° from a": 2.0, "at 14° from [1−11]": 3.7}, "electron_density_of_states_mass_mₑ": 2.2, "effective_density_of_conduction_states_at_300_K_per_cm3": 8.2e+19, "conduction_bottom_at": "zone-boundary point k = (0, 0, 0.5)", "distance_to_the_next_conduction_band_eV": 0.18, "hole_mass_mₑ": 8.4, "hole_masses_by_direction_mₑ": {"at 4° from a": 3.3, "at 19° from [110]": 36, "at 11° from the normal to the ab plane": 49}, "hole_density_of_states_mass_mₑ": 9.3, "effective_density_of_valence_states_at_300_K_per_cm3": 7.2e+20, "valence_top_at": "near k = (0.45, −0.53, 0.16)", "distance_to_the_next_valence_band_eV": 0.01}, "structure": {"cell": {"a": 5.702, "b": 9.52, "c": 9.787, "alpha": 106.47, "beta": 105.15, "gamma": 106.38}, "sites": [["K", "2i", 0.1008, 0.0079, 0.1847], ["K", "2i", 0.1077, 0.7009, 0.543], ["K", "2i", 0.1298, 0.3784, 0.8665], ["K", "2i", 0.3764, 0.7862, 0.9511], ["Bi", "2i", 0.3579, 0.4569, 0.2703], ["Bi", "2i", 0.3966, 0.1175, 0.6246], ["O", "2i", 0.1507, 0.2491, 0.0796], ["O", "2i", 0.2472, 0.8832, 0.3918], ["O", "2i", 0.2743, 0.5413, 0.6995], ["O", "2i", 0.3711, 0.9945, 0.7637], ["O", "2i", 0.3803, 0.6273, 0.1679]], "relaxed_in": "r²SCAN", "starting_structure": "a calculated one from the Materials Project"}, "ground_state": {"method": "r²SCAN", "program": "dft", "energy_above_hull_meV_per_atom": 3, "magnetic_order": "none"}, "notes_on_the_results": {"notes": ["The remaining notes are on the crystal's structure and ground state.", "Without spin–orbit coupling, a wide gap in r²SCAN of an oxide of Bi is typically within about 10% of the measured edge of absorption."]}, "run_times": {"this_property": ["r²SCAN single point with band energies, 5 runs (22 atoms, 24 k-points): from 17 s (bands at 71 k-points) to 40 s (bands at 320 k-points) on 16 vCPUs (AMD EPYC), summing to 2.6 min.", "r²SCAN single point with band energies (22 atoms, 24 k-points, bands at 1 k-point): 20 s on 4 vCPUs (AMD EPYC).", "BoltzTraP2, band interpolation and Boltzmann transport (22 atoms, 7 bands, 602 irreducible k-points): 6 s on 4 vCPUs (Intel Xeon).", "Together these used 44 vCPU-minutes."]}}